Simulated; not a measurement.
{"material": "amorphous SiO₂/largely crystalline HfO₂ with an oxide layer of 75% Po and 25% Ta", "family": "dipole layers between amorphous silica and largely crystalline hafnia", "design": {"dopant": "Po", "codopant": "Ta", "share": 25}, "added_cations_1e14_per_cm2": {"Po": 5.44, "Ta": 1.81}, "method": "Learned potentials made this structure. NEP89 quenched the two films, and PET-MAD relaxed them, and then, with every mass set to 25 u, melted the middle of the stack at 5000 K, held it at 3200 K for 4.5 ps, cooled it to 1400 K in 9 ps and then to 100 K, and relaxed it. r²SCAN at 500 eV (PAW, Γ point, dipole correction) then relaxed it for up to 12 steps, towards 0.12 eV/Å. Atoms tagged 0 stayed where the potentials put them, and those tagged 2 moved as one body. The undoped stacks' and crystalline oxides' values were calculated beforehand in the DFT code, with the same PAW files. A threshold shift is the vacuum step of a blank, which is the same stack with a layer of HfO₂, less this stack's.", "check_against_measurements": "This method missed its check: for six elements, differences between mean shifts were 0.32 V off, where 0.25 was allowed and predicting no change gives 0.44. That supports a large change's direction, and not its size. The other quantities are unchecked. No measured shift was compared for Po.", "limits": "There is no silicon channel, gate metal or fixed charge, and the layer was put at the interface by hand. The potentials have no explicit long-range electrostatics. PET-MAD's energies favour large dipoles more than r²SCAN's do, so it probably exaggerates differences between layers. The slab's free faces can set its gap. The melt's height is fixed by an assumed volume for each oxide, which the added thickness mostly repeats.", "note": "This is one small glass. Its step scatters from glass to glass by 0.6 to 1.2 V, depending on the layer, so only the mean of many is a prediction. A state's shares are as the DFT code divides it among the atoms, and another division would give other shares.", "zero_of_the_shifts": "The blank only adds HfO₂ to HfO₂, which should shift nothing, yet its vacuum step lies 0.26 ± 0.05 V from that of the stack with no layer, for an unknown cause. So the zero of these shifts is unsure by about that much, and those from the blank were mostly more negative than the measured ones.", "threshold_shift_of_all_cells_V": {"mean": -0.857, "standard_error": 0.063, "cells": 126, "mean_from_the_stack_with_no_layer": -0.587}, "r2SCAN": {"vacuum_step_hafnia_less_silica_eV": -0.638, "slab_gap_eV": 2.907, "highest_filled_state_shares": {"Si": 0.0, "O": 0.95, "Hf": 0.04, "Po": 0.0, "Ta": 0.01}, "lowest_empty_state_shares": {"Si": 0.02, "O": 0.48, "Hf": 0.01, "Po": 0.49, "Ta": 0.0}, "threshold_shift_V": -1.14, "largest_force_left_eV_per_angstrom": 0.091, "dopants": {"Po": {"effective_coordination_number": 3.78, "oxygen_bond_angstrom": 2.075, "share_of_its_oxygens_on_Si": 0.33, "share_of_its_oxygens_on_Hf": 0.57}, "Ta": {"effective_coordination_number": 5.06, "oxygen_bond_angstrom": 1.97, "share_of_its_oxygens_on_Si": 0.0, "share_of_its_oxygens_on_Hf": 0.9}}, "Si_O_Si_bridges": 42, "oxygens_on_one_Si": 12, "O_O_bonds": 0}, "structure_from_the_learned_potentials": {"cell_angstrom": [10.5, 10.5, 30.0], "elements": "Si O O Si O O O O O O O O O O Si O O O O Si O Si O Si O O O Si O O Si O Si Si O O O O O Si O O Si Si Si Si Si O O O O O O Si Si O O O Si Si Si Si O O O O O O Si Si O O O O O Hf O O Hf Hf O O O Hf Hf O Hf O Hf O O Hf O O O O O O O O O O Hf Hf O Hf O Hf Hf Hf O O Hf O O O O O O O O Hf O O O O O O Hf O O Hf O Hf Hf O Hf O Hf Hf Hf O O O O O O O O O Po O Po O O O Po Po Ta O Po Ta O O O O Po O O", "tags": "0110000011001011011111110101001001100110111010111110011011000011000001101222211212122212221112222212212111211111211122111211212112221111222121221111111111111111111111111", "positions_angstrom": [[5.218, 5.362, 8.147], [1.58, 6.351, 11.666], [8.27, 3.744, 9.572], [4.324, 3.213, 6.258], [1.137, 1.319, 6.074], [6.629, 0.207, 6.277], [0.399, 10.289, 8.228], [4.559, 6.758, 7.588], [1.755, 5.637, 9.071], [2.483, 9.096, 15.831], [2.836, 3.386, 5.616], [2.194, 7.564, 6.804], [0.936, 8.134, 9.958], [7.838, 1.337, 8.394], [1.862, 3.978, 9.179], [9.868, 5.977, 10.182], [4.456, 1.588, 6.387], [9.161, 9.459, 10.048], [6.785, 6.696, 11.721], [10.154, 0.842, 17.311], [5.51, 5.523, 9.713], [4.771, 9.407, 9.448], [4.512, 9.744, 10.977], [4.541, 3.039, 10.691], [0.028, 6.51, 5.656], [10.229, 0.203, 12.112], [10.154, 7.907, 7.809], [0.938, 6.537, 10.2], [5.563, 3.87, 5.382], [4.366, 4.037, 7.681], [4.003, 3.936, 13.446], [4.326, 9.26, 6.436], [7.028, 4.199, 6.084], [9.575, 4.637, 9.251], [8.742, 8.082, 14.668], [3.38, 8.829, 8.8], [7.637, 2.713, 6.292], [5.817, 8.152, 9.635], [4.75, 9.612, 16.233], [1.472, 2.885, 6.353], [4.136, 6.923, 11.344], [10.42, 8.17, 16.866], [6.496, 10.128, 13.519], [0.607, 7.782, 6.486], [2.985, 6.669, 12.449], [0.201, 0.11, 6.607], [8.834, 10.47, 11.348], [5.44, 0.74, 12.875], [7.724, 9.84, 12.412], [4.951, 4.086, 14.76], [3.782, 1.647, 11.011], [1.792, 2.91, 7.944], [9.182, 0.542, 6.296], [5.6, 6.873, 10.663], [7.516, 2.287, 9.687], [9.522, 5.233, 7.705], [5.927, 2.676, 9.893], [3.216, 3.778, 10.037], [10.381, 8.952, 9.041], [7.81, 1.194, 6.792], [5.103, 0.162, 6.829], [3.623, 8.076, 7.375], [0.338, 3.678, 9.742], [8.138, 1.392, 10.887], [5.194, 0.178, 8.436], [0.514, 9.245, 5.772], [6.644, 5.122, 7.379], [0.252, 3.848, 5.88], [9.777, 5.136, 6.118], [4.138, 0.413, 11.985], [3.248, 5.353, 13.349], [8.309, 4.967, 5.396], [8.543, 2.261, 19.921], [5.455, 8.405, 22.793], [5.456, 5.686, 22.609], [1.958, 6.94, 24.19], [1.957, 5.687, 22.609], [5.031, 10.359, 18.545], [8.871, 6.059, 20.472], [5.453, 1.685, 24.182], [5.552, 6.898, 18.536], [3.703, 0.392, 24.547], [2.745, 1.526, 18.58], [7.204, 9.523, 23.079], [0.205, 4.278, 23.096], [1.952, 3.16, 22.8], [7.188, 3.398, 18.883], [7.201, 2.832, 24.616], [8.952, 1.685, 24.184], [8.954, 3.163, 22.803], [3.636, 1.723, 20.884], [5.313, 0.389, 20.475], [9.051, 7.406, 18.889], [7.204, 8.087, 24.612], [1.948, 0.436, 22.595], [8.959, 5.691, 22.615], [8.951, 0.438, 22.596], [1.957, 8.407, 22.792], [0.833, 1.192, 14.445], [0.202, 2.832, 24.618], [5.453, 0.434, 22.594], [5.036, 1.752, 16.368], [3.704, 4.275, 23.089], [3.169, 10.363, 17.401], [3.817, 6.822, 20.613], [2.005, 5.835, 20.512], [3.706, 8.088, 24.611], [3.852, 3.096, 19.4], [10.378, 3.257, 19.461], [2.12, 0.446, 20.425], [2.121, 9.483, 18.89], [6.622, 4.371, 16.95], [5.456, 6.939, 24.191], [1.155, 0.333, 16.82], [3.73, 9.716, 21.007], [7.068, 7.1, 20.73], [7.201, 0.39, 24.551], [3.708, 5.643, 24.563], [3.477, 6.531, 16.332], [1.696, 4.27, 19.006], [1.766, 6.784, 18.552], [3.706, 9.523, 23.075], [0.459, 1.68, 20.52], [5.715, 2.213, 19.635], [7.206, 5.644, 24.569], [10.256, 2.401, 17.641], [8.956, 8.41, 22.801], [0.223, 9.644, 20.877], [6.387, 0.078, 16.939], [5.455, 3.159, 22.797], [0.213, 5.644, 24.572], [1.951, 1.685, 24.183], [5.433, 4.598, 19.106], [9.093, 0.449, 20.495], [4.231, 8.111, 15.034], [0.137, 4.575, 21.016], [0.206, 9.525, 23.077], [0.2, 0.39, 24.552], [8.958, 6.942, 24.197], [0.345, 8.387, 19.058], [7.204, 4.277, 23.094], [4.914, 3.768, 12.085], [3.702, 2.833, 24.612], [0.21, 8.088, 24.611], [3.545, 4.37, 20.94], [9.364, 0.251, 16.03], [8.146, 5.288, 14.047], [7.177, 4.593, 20.905], [7.501, 8.992, 17.238], [7.384, 1.891, 17.411], [8.478, 6.826, 12.971], [5.825, 6.875, 15.794], [8.463, 7.378, 16.689], [9.769, 10.381, 18.618], [5.654, 8.778, 13.745], [8.906, 4.676, 18.932], [0.495, 9.656, 15.153], [1.917, 5.376, 17.095], [5.549, 6.062, 20.472], [3.656, 4.382, 17.487], [6.468, 2.808, 15.472], [5.199, 5.747, 17.145], [2.721, 0.095, 12.722], [0.322, 7.046, 20.619], [7.236, 10.167, 20.822], [2.916, 7.845, 13.515], [1.356, 1.623, 12.617], [2.916, 2.769, 13.584], [6.926, 0.334, 14.914]]}, "structure_after_r2SCAN": {"cell_angstrom": [10.5, 10.5, 30.0], "elements": "Si O O Si O O O O O O O O O O Si O O O O Si O Si O Si O O O Si O O Si O Si Si O O O O O Si O O Si Si Si Si Si O O O O O O Si Si O O O Si Si Si Si O O O O O O Si Si O O O O O Hf O O Hf Hf O O O Hf Hf O Hf O Hf O O Hf O O O O O O O O O O Hf Hf O Hf O Hf Hf Hf O O Hf O O O O O O O O Hf O O O O O O Hf O O Hf O Hf Hf O Hf O Hf Hf Hf O O O O O O O O O Po O Po O O O Po Po Ta O Po Ta O O O O Po O O", "tags": "0110000011001011011111110101001001100110111010111110011011000011000001101222211212122212221112222212212111211111211122111211212112221111222121221111111111111111111111111", "positions_angstrom": [[5.218, 5.362, 8.147], [1.544, 6.318, 11.68], [8.27, 3.747, 9.558], [4.324, 3.213, 6.258], [1.137, 1.319, 6.074], [6.629, 0.207, 6.277], [0.399, 10.289, 8.228], [4.559, 6.758, 7.588], [1.744, 5.642, 9.067], [2.553, 9.055, 15.752], [2.836, 3.386, 5.616], [2.194, 7.564, 6.804], [0.928, 8.129, 9.967], [7.838, 1.337, 8.394], [1.858, 3.984, 9.175], [9.86, 5.971, 10.179], [4.456, 1.588, 6.387], [9.146, 9.449, 10.012], [6.668, 6.672, 11.767], [10.245, 0.799, 17.2], [5.507, 5.515, 9.708], [4.778, 9.403, 9.437], [4.528, 9.745, 10.961], [4.546, 3.042, 10.657], [0.028, 6.51, 5.656], [10.277, 0.242, 11.993], [10.154, 7.907, 7.809], [0.927, 6.53, 10.204], [5.563, 3.87, 5.382], [4.366, 4.037, 7.681], [4.041, 3.969, 13.403], [4.326, 9.26, 6.436], [7.028, 4.199, 6.084], [9.575, 4.635, 9.244], [8.78, 7.913, 14.588], [3.38, 8.829, 8.8], [7.637, 2.713, 6.292], [5.826, 8.15, 9.617], [4.839, 9.593, 16.1], [1.472, 2.885, 6.353], [4.052, 6.952, 11.225], [10.5, 8.108, 16.738], [6.529, 10.117, 13.432], [0.607, 7.782, 6.486], [2.974, 6.698, 12.401], [0.201, 0.11, 6.607], [8.857, 10.486, 11.299], [5.466, 0.751, 12.828], [7.757, 9.835, 12.345], [5.017, 4.055, 14.691], [3.791, 1.65, 10.973], [1.792, 2.91, 7.944], [9.182, 0.542, 6.296], [5.557, 6.876, 10.642], [7.514, 2.295, 9.674], [9.522, 5.233, 7.705], [5.926, 2.682, 9.848], [3.211, 3.786, 10.029], [10.381, 8.952, 9.041], [7.81, 1.194, 6.792], [5.103, 0.162, 6.829], [3.623, 8.076, 7.375], [0.339, 3.677, 9.744], [8.132, 1.405, 10.872], [5.194, 0.178, 8.436], [0.514, 9.245, 5.772], [6.644, 5.122, 7.379], [0.252, 3.848, 5.88], [9.777, 5.136, 6.118], [4.152, 0.423, 11.955], [3.367, 5.432, 13.32], [8.309, 4.967, 5.396], [8.664, 2.198, 19.786], [5.584, 8.322, 22.675], [5.585, 5.603, 22.49], [2.088, 6.857, 24.072], [2.086, 5.604, 22.49], [5.123, 10.323, 18.419], [9.011, 5.993, 20.375], [5.582, 1.602, 24.064], [5.716, 6.843, 18.42], [3.832, 0.309, 24.428], [2.843, 1.49, 18.476], [7.333, 9.44, 22.961], [0.334, 4.195, 22.978], [2.082, 3.077, 22.682], [7.316, 3.351, 18.765], [7.331, 2.749, 24.498], [9.081, 1.602, 24.066], [9.084, 3.08, 22.685], [3.775, 1.649, 20.766], [5.443, 0.31, 20.361], [9.161, 7.37, 18.808], [7.333, 8.004, 24.494], [2.078, 0.354, 22.477], [9.088, 5.608, 22.496], [9.081, 0.355, 22.477], [2.086, 8.324, 22.674], [0.86, 1.185, 14.384], [0.332, 2.749, 24.499], [5.582, 0.351, 22.476], [5.104, 1.739, 16.274], [3.834, 4.192, 22.97], [3.261, 10.341, 17.292], [3.951, 6.744, 20.491], [2.136, 5.769, 20.403], [3.836, 8.006, 24.493], [3.994, 3.016, 19.291], [10.505, 3.188, 19.351], [2.243, 0.378, 20.324], [2.231, 9.437, 18.773], [6.748, 4.342, 16.804], [5.585, 6.856, 24.073], [1.256, 0.312, 16.713], [3.854, 9.649, 20.88], [7.201, 7.021, 20.644], [7.331, 0.307, 24.433], [3.837, 5.56, 24.445], [3.569, 6.5, 16.251], [1.808, 4.212, 18.879], [1.871, 6.72, 18.434], [3.835, 9.44, 22.957], [0.577, 1.621, 20.417], [5.858, 2.137, 19.51], [7.335, 5.561, 24.451], [10.348, 2.363, 17.516], [9.085, 8.327, 22.683], [0.346, 9.578, 20.752], [6.474, 0.056, 16.829], [5.584, 3.076, 22.679], [0.342, 5.561, 24.454], [2.081, 1.602, 24.065], [5.563, 4.536, 18.983], [9.217, 0.396, 20.39], [4.289, 8.082, 14.947], [0.258, 4.511, 20.892], [0.336, 9.442, 22.959], [0.329, 0.307, 24.434], [9.087, 6.859, 24.079], [0.472, 8.328, 18.959], [7.334, 4.194, 22.976], [4.94, 3.762, 12.042], [3.832, 2.75, 24.494], [0.339, 8.005, 24.492], [3.662, 4.29, 20.814], [9.455, 0.183, 15.93], [8.208, 5.113, 13.835], [7.295, 4.515, 20.776], [7.59, 8.98, 17.168], [7.476, 1.869, 17.253], [8.424, 6.75, 12.902], [5.924, 6.843, 15.679], [8.535, 7.363, 16.673], [9.883, 10.336, 18.506], [5.692, 8.763, 13.636], [9.032, 4.628, 18.816], [0.595, 9.626, 15.074], [2.039, 5.308, 17.011], [5.688, 5.986, 20.364], [3.777, 4.338, 17.379], [6.538, 2.777, 15.375], [5.305, 5.708, 17.031], [2.739, 0.125, 12.699], [0.458, 6.987, 20.516], [7.366, 10.102, 20.694], [2.908, 7.897, 13.439], [1.384, 1.643, 12.588], [2.878, 2.873, 13.511], [6.999, 0.317, 14.811]]}, "run_times": ["melt and quench of 2 cells with the learned potential PET-MAD, 64 runs (169 atoms): 2,143 to 4,948 s each on 4 vCPUs (AMD EPYC, Intel Xeon).", "r²SCAN relaxation, 128 runs (169 atoms): 543 to 2,041 s each on 16 vCPUs (AMD EPYC, Intel Xeon).", "HSE06 single point, 4 runs (169 atoms): 779 to 1,603 s each on 16 vCPUs (AMD EPYC)."]}